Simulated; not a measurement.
{"formula": "Nb4AuB2S", "space_group": "P-6m2", "property": "optical response and colour of a metal", "method": {"name": "r²SCAN", "program": "dft", "known_error": "In our tests on 21 metals, its reflectance near 633 nm missed the measured one by 4 percentage points in the median, but by 19 to 28 in copper, TiN and AuAl₂, and in an earlier test by 38 in VN."}, "notes": ["The spectrum is that of independent particles, without local fields or spin–orbit coupling. The free electrons' damping isn't calculated, but taken as 0.1 eV. The transitions between bands are smeared by 0.1 eV, and their lifetimes, which would smooth peaks and dips, are left out.", "A reflectance is a flat surface's at normal incidence, and the colour is that of its mirror reflection in daylight. They and ε are means over polarisations. The film is free-standing and has that mean ε, and the sunlight is AM1.5G. The sphere is far smaller than the wavelength, and a value for a range is a mean over photon energy. The dip is the lowest clear local minimum from 390 to 750 nm, and its place is only rough.", "The lowest plasmon is taken as the first energy at which ε₁ rises through zero with an ε₂ under 2, or under 5 if that zero is sharp. The strongest peak of energy loss can lie far higher. Over 8 eV ε₁ often grazes zero, so the plasmon can be many eV wide, and another zero could have counted. Its energy hasn't been tested against measurement."], "structure": {"cell": {"a": 3.296, "c": 12.64}, "sites": [["Nb", "2g", 0, 0, 0.3646], ["Nb", "2h", "1/3", "2/3", 0.1727], ["Au", "1a", 0, 0, 0], ["B", "2i", "2/3", "1/3", 0.2647], ["S", "1d", "1/3", "2/3", 0.5]], "relaxed_in": "r²SCAN", "starting_structure": "a calculated one from the Open Quantum Materials Database"}, "values": {"unscreened_plasma_energy_of_free_electrons_eV": 3.88, "least_unscreened_plasma_energy_over_polarisations_eV": 3.47, "polarisation_of_plasmon_and_onset": "across c", "lowest_plasmon_eV": 11.36, "interband_onset_eV": null, "reflectance_percent": {"450 nm": 49, "550 nm": 43, "633 nm": 50, "650 nm": 53}, "permittivity_at_633_nm": {"ε1": -1.1, "ε2": 14}, "dip_in_reflectance": {"wavelength_nm": 530, "reflectance_percent": 42}, "interband_ε2": {"0.5 eV": 39, "0.75 eV": 37, "1 eV": 32, "1.25 eV": 31, "1.5 eV": 37, "2 eV": 14, "3 eV": 19, "5 eV": 10}, "plasmonic_quality_−ε1/ε2_at_633_nm": 0.07, "colour_CIELAB": {"L*": 72, "a*": 7, "b*": -5, "C*": 8}, "sunlight_absorbed_by_an_opaque_piece_percent": 44, "daylight_through_a_10_nm_film_percent": 31, "width_of_hyperbolic_range_eV": 0.0, "absorption_of_a_small_sphere_in_water_um2_per_um3": {"400 to 700 nm": 13, "700 to 1350 nm": 4.4}, "mean_interband_ε2_from_800_to_2500_nm": 34}, "ground_state": {"method": "r²SCAN", "program": "dft", "energy_above_hull_meV_per_atom": 65, "magnetic_order": "none"}, "notes_on_the_results": {"notes": ["The free electrons' plasma energy is 3.88 eV (4.1 across c and 3.5 along c). The plasmon is given for light polarised across c, where the crystal conducts best. That polarisation's ε₁ first rises through zero at 0.68 eV, but with an ε₂ of 41 that is too damped to count as a plasmon. The lowest zero that is sharp, or has little loss, is the plasmon at 11.36 eV.", "Up to 8 eV, the mean ε₂ of the transitions between bands has a local peak of 19 at 2.9 eV. For light polarised across c, the ε₂ of the transitions between bands is already over 1 at 0.3 eV, the lowest energy that is looked at, so no onset is given. A clear window, in which it stays under 1 just above the plasmon, is looked for only where the plasmon lies under 5 eV.", "At 633 nm, by axis, ε is −2.9 + 15i across c and 2.6 + 13i along c. Depending on the polarisation, it reflects 53% across c and 43% along c, a contrast of 10 points.", "Between 0.5 and 5 eV, a small sphere of it in water absorbs with its most prominent peak at 1.98 eV, where its cross-section for each volume is 14 μm² per μm³ and ε is −2.3 + 15i for the polarisation that absorbs most. By 5 eV that cross-section has risen further, to 45. The sphere's plasmon needs ε₁ near −3.5 and a small ε₂.", "From 5.62 eV to 6.74 eV, ε₁ is negative for one polarisation and positive for another, and that is the widest of several such stretches. But to count as hyperbolic it has to be larger in size than ε₂ in both, and no such range is 0.05 eV wide. Within that stretch it comes nearest at 6.37 eV, where ε is −2.2 + 8.5i across c and 2.4 + 9.1i along c."]}, "run_times": {"this_property": ["r²SCAN single point with independent-particle optics (8 atoms, 676 k-points, 101 bands, k·p interpolation between the k-points): 68 s on 4 vCPUs (AMD EPYC)."]}}